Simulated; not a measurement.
{"formula": "Sr4Cu2Au5", "space_group": "P2/m", "property": "plasma frequency and Fermi velocity", "method": {"name": "r²SCAN", "program": "The DFT code and BoltzTraP2 26.3.1", "known_error": "In our tests on 28 metals, its plasma frequencies missed the measured ones by 13% in the median and were mostly too high, most of all in the magnets Fe and FeSn, at 1.7 and 2.6 times the measured."}, "notes": ["BoltzTraP2 interpolated the bands from 4201 irreducible k-points. The sums over the Fermi surface are at 300 K, without spin–orbit coupling. The plasma frequency is Drude's, unscreened. All electrons are taken to have one mean free path λ, which isn't calculated. Correlations that make electrons heavier are left out."], "values": {"plasma_frequency_eV": 3.66, "rms_fermi_velocity_1e5_m_per_s": 6.55, "resistivity_times_mean_free_path_1e-16_ohm_m2": 25.7, "lowest_plasma_frequency_eV": 3.27, "highest_plasma_frequency_eV": 4.0, "resistivity_times_mean_free_path_along_best_axis_1e-16_ohm_m2": 21.5, "resistivity_times_mean_free_path_along_worst_axis_1e-16_ohm_m2": 29.7}, "structure": {"cell": {"a": 7.497, "b": 4.24, "c": 8.699, "beta": 91.73}, "sites": [["Sr", "2m", 0.2361, 0, 0.3737], ["Sr", "2m", 0.2746, 0, 0.8671], ["Cu", "2n", 0.4347, 0.5, 0.6223], ["Au", "1b", 0, 0.5, 0], ["Au", "2n", 0.0948, 0.5, 0.6415], ["Au", "2n", 0.3738, 0.5, 0.1289]], "relaxed_in": "r²SCAN", "starting_structure": "a calculated one from the Alexandria database"}, "ground_state": {"method": "r²SCAN", "program": "dft", "energy_above_hull_meV_per_atom": 74, "magnetic_order": "none"}, "notes_on_the_results": {"notes": ["The plasma frequency is 4.00 eV at 21° from [101], 3.67 along b and 3.27 at 12° from [10−1], with a root mean square of 3.66. On their own k-mesh, these sums have 0.30 states per eV and atom at the Fermi level.", "The resistivity times λ is 21.5 × 10⁻¹⁶ Ω m² at 16° from [101], 27.3 along b and 29.7 at 7° from [10−1], with a harmonic mean of 25.7."]}, "run_times": {"this_property": ["r²SCAN single point with band energies, 14 runs (11 atoms, 168 k-points): from 15 s (bands at 80 k-points) to 40 s (bands at 840 k-points) on 16 vCPUs (AMD EPYC), summing to 6.7 min.", "BoltzTraP2, band interpolation and Boltzmann transport, 4 runs (11 atoms): from 6 s (6 bands, 80 irreducible k-points) to 14 s (6 bands, 1,512 irreducible k-points) on 4 vCPUs (AMD EPYC), summing to 32 s.", "BoltzTraP2, band interpolation and Boltzmann transport (11 atoms, 6 bands, 4,201 irreducible k-points): 42 s on 32 vCPUs (AMD EPYC).", "Together these used 2.2 vCPU-hours."]}}